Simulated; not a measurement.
{"formula": "SmMg2H7", "space_group": "P4_12_12", "property": "dielectric response", "method": {"name": "r²SCAN perturbation theory, at 0 K", "program": "our DFT code", "known_error": "In our tests against measurements, in r²SCAN, electronic permittivities of main-group and closed-shell compounds were typically 4% too high (65 crystals), and static ones from 20 to 40 were 16% off (20, mostly measured at room temperature), but no tested crystal had 4f in the core without being an oxide."}, "notes": ["The indices and the reflectance, at normal incidence, hold well below the gap and above the vibrations, and the polarisability is by Clausius and Mossotti's relation. A single permittivity is a mean over directions, and the single index and the reflectance follow from the mean electronic permittivity. The principal indices are listed lowest first, and the birefringence is their spread.", "Tensors have x along a and y in the plane of a and b, and a Born tensor is that of the atom at its site's listed position, with a row for each direction of the field. An element's sites are numbered in the structure's order.", "The listed frequencies are harmonic, at Γ and transverse, with each degenerate set given once. Stability away from Γ wasn't calculated.", "The static permittivity is for a cell that keeps its shape, so it leaves out any part from a piezoelectric strain.", "The remaining notes are on the crystal's structure and ground state.", "Sm is calculated as trivalent, with its 4f electrons held in the core, so their moment and levels are left out. Its PAW file is pslibrary's, regenerated with an added f projector that was set by agreement with VASP.", "Sm's empty 4f level may really lie below the conduction band, and narrow the gap.", "The gap in r²SCAN is usually too narrow, unless a real 4f level lies inside it."], "values": {"static_permittivity": 20.9, "electronic_permittivity": 5.77, "ionic_permittivity": 15.1, "refractive_index": 2.4, "principal_refractive_indices": [2.392, 2.392, 2.425], "birefringence": 0.033, "reflectance_below_the_gap": 0.17, "electronic_polarisability_Å3_per_formula_unit": 13.2, "static_permittivity_tensor": [[19.3, 0, 0], [0, 19.3, 0], [0, 0, 24.0]], "electronic_permittivity_tensor": [[5.72, 0, 0], [0, 5.72, 0], [0, 0, 5.88]], "born_charges_e": [{"site": "Sm", "mean": 3.56, "tensor": [[3.53, -0.1, -0.09], [-0.1, 3.53, 0.09], [-0.02, 0.02, 3.62]]}, {"site": "Mg", "mean": 2.06, "tensor": [[1.93, 0.02, 0.15], [0.14, 2.18, 0.2], [0.09, 0.1, 2.06]]}, {"site": "H1", "mean": -1.02, "tensor": [[-0.97, 0.03, -0.02], [0.03, -0.97, 0.02], [0.01, -0.01, -1.12]]}, {"site": "H2", "mean": -1.14, "tensor": [[-1.24, -0.02, 0.32], [-0.01, -1.16, 0.02], [0.32, 0, -1.02]]}, {"site": "H3", "mean": -1.06, "tensor": [[-1.16, 0, -0.29], [-0.06, -0.95, 0.12], [-0.18, 0.16, -1.06]]}, {"site": "H4", "mean": -1.13, "tensor": [[-1.26, 0.08, 0.06], [0.1, -0.9, 0.04], [0.08, 0.07, -1.23]]}], "infrared_active_frequencies_cm-1": [95, 100, 120, 133, 167, 173, 229, 242, 248, 276, 284, 318, 476, 523, 564, 615, 642, 714, 737, 772, 797, 825, 848, 872, 895, 965, 972, 1005, 1023, 1053, 1064, 1078, 1105, 1135, 1140, 1191, 1218, 1223, 1272, 1289, 1302, 1306, 1347, 1369], "permittivity_that_each_adds": [1.11, 0.51, 0.14, 0.0, 0.1, 0.13, 0.2, 0.22, 0.16, 0.01, 0.0, 0.03, 3.2, 1.39, 3.76, 0.12, 0.6, 0.16, 1.59, 0.0, 0.12, 0.24, 0.16, 0.21, 0.31, 0.0, 0.3, 0.07, 0.0, 0.1, 0.04, 0.0, 0.0, 0.01, 0.01, 0.0, 0.02, 0.0, 0.01, 0.01, 0.0, 0.0, 0.01, 0.01], "other_optical_frequencies_cm-1": [43, 88, 106, 111, 116, 180, 184, 187, 239, 246, 268, 285, 371, 410, 545, 615, 622, 688, 756, 766, 792, 839, 844, 847, 967, 978, 994, 1026, 1040, 1068, 1075, 1084, 1106, 1137, 1185, 1193, 1222, 1245, 1251, 1272, 1278, 1288, 1341, 1353], "highest_polar_longitudinal_frequency_cm-1": 1372}, "structure": {"cell": {"a": 6.198, "c": 9.351}, "sites": [["Sm", "4a", 0.2275, 0.2275, 0], ["Mg", "8b", 0.0302, 0.738, 0.9006], ["H", "4a", 0.7462, 0.7462, 0], ["H", "8b", 0.0261, 0.9615, 0.3777], ["H", "8b", 0.065, 0.4233, 0.824], ["H", "8b", 0.1586, 0.6909, 0.5041]], "relaxed_in": "r²SCAN", "starting_structure": "a calculated one from the Materials Project"}, "ground_state": {"method": "r²SCAN", "program": "our DFT code", "energy_above_hull_meV_per_atom": 33, "magnetic_order_without_4f_moments": "none"}, "notes_on_the_results": {"notes": ["Of the 15.1 that the ions add to the mean permittivity, 3.76 comes from the vibration at 564 cm⁻¹ (kinetic energy 96% H), 3.20 from that at 476 cm⁻¹ (96% H) and 1.59 from that at 737 cm⁻¹ (98% H). The lowest vibration that adds 0.1 or more is at 95 cm⁻¹ (79% Sm and 19% Mg), and adds 1.11. The polar vibrations' mean frequency, weighted by what each adds and taken over inverse squares, is 250 cm⁻¹.", "The lowest optical vibration's kinetic energy is 93% Sm, and the highest one's 100% H."]}, "run_times": {"this_property": ["Our DFT code, r²SCAN DFPT Γ-point phonons, permittivity and Born charges with their ground state (40 atoms, 36 k-points, 144-point k-mesh for the field's response in a reduced basis): 6.1 min on 16 vCPUs (AMD EPYC)."]}}